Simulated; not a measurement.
{"formula": "YNi6As4", "space_group": "P-6m2", "property": "Bader charges", "method": {"name": "r²SCAN, with Bader's analysis of the density", "program": "our DFT code", "known_error": "In our tests on over 100 crystals, our DFT code's and VASP's mean charges of an element differed by 0.01 e in the median, and by about 0.3 e at most, in perchlorates, where our DFT code's match a calculation with all the electrons."}, "notes": ["Sites are numbered by element in the order of the structure's list, and are given only where an element's atoms differ by 0.05 e or more.", "A Bader charge is not an oxidation state: in a salt it's usually smaller, and in an alloy it also counts how the atoms share the space.", "Our own script averages the atoms' charges, and gives any maximum of the density on a bond between two like atoms of a non-metal or metalloid to those atoms.", "Electrons between the atoms, as in an electride, count as an atom's unless the density has a maximum there."], "structure": {"cell": {"a": 6.824, "c": 3.736}, "sites": [["Y", "1a", 0, 0, 0], ["Ni", "3j", 0.5388, 0.4612, 0], ["Ni", "3k", 0.204, 0.796, 0.5], ["As", "1c", "1/3", "2/3", 0], ["As", "3k", 0.8125, 0.1875, 0.5]], "relaxed_in": "r²SCAN", "starting_structure": "a calculated one from the Alexandria database"}, "values": {"mean_charges_e": {"Y": 1.7, "Ni": 0.06, "As": -0.52}, "charges_of_unlike_sites_e": {"Ni1": 0.16, "Ni2": -0.03, "As1": -0.43, "As2": -0.55}, "mean_basin_volumes_Å3": {"Y": 14.2, "Ni": 11.6, "As": 16.8}}, "ground_state": {"method": "r²SCAN", "program": "our DFT code", "energy_above_hull_meV_per_atom": 69, "magnetic_order": "none"}, "run_times": {"this_property": ["Our DFT code, r²SCAN single point with Bader charges (11 atoms, 832 k-points): 85 s on 4 vCPUs (Intel Xeon)."]}}